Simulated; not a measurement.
{"formula": "AgBiCl4", "space_group": "C2/c", "property": "band gap", "method": {"name": "HSE06, without phonons or spin–orbit coupling, but for the values that name the coupling", "program": "dft", "known_error": "In our tests on 56 compounds of Tl, Pb or Bi, HSE06 without spin–orbit coupling missed the measured gap by 0.5 eV on average, and was usually too wide."}, "notes": ["HSE06's band edges were sought on its k-mesh, at points where the ground state's bands lie at or near their edges, and where its own levels pointed to a narrower gap. So a place that symmetry doesn't fix is usually taken from those bands, and is only rough.", "The change that spin–orbit coupling makes to the gap is from HSE06 made self-consistent with it.", "In our tests on 16 gaps under 4 eV, HSE06 with the coupling was 0.2 eV narrower than measured on average, and it can be 1 eV narrower in an ionic crystal.", "Coordinates of k are in the reciprocal axes of the conventional cell."], "structure": {"cell": {"a": 7.559, "b": 16.102, "c": 6.72, "beta": 123.91}, "sites": [["Ag", "4e", 0, 0.0591, 0.25], ["Bi", "4e", 0, 0.8196, 0.25], ["Cl", "8f", 0.2398, 0.0666, 0.734], ["Cl", "8f", 0.2428, 0.1872, 0.2385]], "relaxed_in": "r²SCAN+rVV10", "starting_structure": "a calculated one from the Alexandria database"}, "values": {"band_gap_eV": 4.17, "gap_type": "indirect", "valence_top_at": "near k = (0.2, 1, 0)", "conduction_bottom_at": "zone-boundary point k = (0, 1, 0)", "least_direct_gap_eV": 4.21, "least_direct_gap_at": "zone-boundary point k = (0, 1, 0)", "band_gap_with_spin_orbit_eV": 3.1, "least_direct_gap_with_spin_orbit_eV": 3.14}, "ground_state": {"method": "r²SCAN+rVV10", "program": "dft", "energy_above_hull_meV_per_atom": 32, "band_gap_eV": 3.3, "band_gap_with_spin_orbit_eV": 2.27, "magnetic_order": "none"}, "notes_on_the_results": {"notes": ["At their nearest, the two edges' k-points lie 0.20 Å⁻¹ apart."]}, "run_times": {"this_property": ["HSE06 single point with band energies, 2 runs (12 atoms): 20 s (12 k-points, bands at 3 k-points) and 30 s (20 k-points, bands at 5 k-points) on 16 vCPUs (Intel Xeon).", "HSE06+SOC single point with band energies (12 atoms, 12 k-points, bands at 3 k-points): 49 s on 16 vCPUs (AMD EPYC).", "Together these used 26 vCPU-minutes."]}}